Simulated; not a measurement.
{"formula": "NbPt3", "space_group": "P2_1/m", "property": "relaxed structure and ground state", "method": {"name": "BEEF-vdW", "program": "VASP 6.6.1", "in_general": "The crystal is relaxed with density functional theory in VASP, a plane-wave PAW code, using BEEF-vdW, a nonlocal van der Waals functional that was trained on molecules, solids and surfaces, with spin. DFT starts from a learned potential's guess (PET-MAD or PET-OMat) where that lies near the starting structure, and from the starting structure too where the guess goes far. A few collinear magnetic orders are tried wherever a moment survives, and the relaxation keeps the starting symmetry unless such an order lowers it. All this is at 0 K, for perfectly ordered crystals, without zero-point energy, spin–orbit coupling or a Hubbard U. VASP gives the energies, forces and stresses, and our own optimiser moves the atoms and the cell, with the stress corrected for the finite cutoff."}, "values": {"volume_Å3_per_atom": 16.15, "density_g_per_cm3": 17.43, "formation_energy_eV_per_atom": -0.64, "band_gap_eV": 0.0, "magnetic_order": "none"}, "structure": {"cell": {"a": 4.951, "b": 5.628, "c": 9.438, "beta": 100.62}, "sites": [["Nb", "2e", 0.1201, 0.25, 0.3777], ["Nb", "2e", 0.2871, 0.25, 0.8726], ["Pt", "2e", 0.7077, 0.25, 0.1281], ["Pt", "2e", 0.8922, 0.25, 0.6248], ["Pt", "4f", 0.2085, 0.0014, 0.1229], ["Pt", "4f", 0.3801, 0.5008, 0.6257]], "relaxed_in": "BEEF-vdW", "starting_structure": "a calculated one from the Materials Project", "before_relaxation": {"space_group": "P2_1/m", "cell": {"a": 4.908, "b": 5.582, "c": 9.37, "beta": 100.65}, "sites": [["Nb", "2e", 0.1201, 0.25, 0.3779], ["Nb", "2e", 0.2867, 0.25, 0.8724], ["Pt", "2e", 0.7069, 0.25, 0.1278], ["Pt", "2e", 0.8907, 0.25, 0.6246], ["Pt", "4f", 0.2083, 0.0016, 0.1228], ["Pt", "4f", 0.3809, 0.5009, 0.6259]]}}, "notes_on_the_results": {"notes": ["Relaxed NbPt₃: space group P2_1/m, 16 atoms in the primitive cell, 16.15 Å³ per atom, 17.43 g/cm³", "Neighbours: Nb1 has 12 Pt at 2.77 to 2.88 Å [anticuboctahedron]. Nb2 has 12 Pt at 2.76 to 2.88 Å [cuboctahedron]. Pt1 has 4 Nb (2 at 2.81, 1 at 2.82 and 1 at 2.88 Å) and 8 Pt at 2.82 to 2.86 Å [cuboctahedron]. Pt2 has 4 Nb (1 at 2.76, 1 at 2.77 and 2 at 2.81 Å) and 8 Pt at 2.80 to 2.90 Å [anticuboctahedron]. Pt3 has 8 Pt at 2.80 to 2.89 Å and 4 Nb at 2.83 to 2.88 Å [cuboctahedron]. Pt4 has 8 Pt at 2.80 to 2.90 Å and 4 Nb (2 at 2.83, 1 at 2.84 and 1 at 2.85 Å) [anticuboctahedron]. The shortest Nb–Nb distance is 3.96 Å.", "Formation energy: −0.640 eV per atom, from bcc Nb (space group Im-3m) and fcc Pt (space group Fm-3m, ferromagnetic in BEEF-vdW, unlike the real metal).", "Magnetism: no moments. No lower state came from starting with parallel spins.", "Band gap (BEEF-vdW): none, so it is a metal. The density of states at the Fermi level, averaged over about 0.1 eV, is 0.47 per eV per atom."]}, "run_times": {"this_calculation": ["VASP, BEEF-vdW single point, 4 runs (16 atoms): from 1.7 min (24 k-points, spin-polarised, light settings) to 4.9 min (192 k-points) on 32 vCPUs, summing to 15 min.", "The learned potential PET-OMat, finite-difference Hessian to precondition DFT's relaxation, 2 runs (16 atoms): 10 s each on 4 vCPUs (AMD EPYC).", "VASP, BEEF-vdW relaxation, 2 runs (16 atoms): 11 min (192 k-points, 3 steps) and 12 min (90 k-points, 4 steps) on 32 vCPUs.", "VASP, BEEF-vdW single point with band energies (16 atoms, 192 k-points, bands at 168 k-points): 33 min on 32 vCPUs (AMD EPYC).", "Together these used 37 vCPU-hours."]}}